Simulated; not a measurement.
{"material": "amorphous Ti₀.₈Al₀.₂O₁.₉ on monolayer MoSe₂", "family": "amorphous insulators on monolayer channels", "design": {"channel": "MoSe2", "host": "Ti", "guest": "Al", "share": 0.2, "nitrogen": 0}, "what": "one cell of amorphous Ti₀.₈Al₀.₂O₁.₉", "formula": "Al8Ti32O76", "method": "Quenched from the melt with the learned potential PET-MAD, which also gave the vibrations, and relaxed with its cell in r²SCAN (our DFT code). The gap with vibrations is from one snapshot, so its difference from the gap at rest is noisy. A gap is at Γ. It passes over one filled level for every 20 anions, and up to as many empty ones that are spread over fewer than ten atoms. The number of empty levels that are passed over is 2 in r²SCAN, 0 in HSE06, and in dielectric-dependent PBE0 0 at rest and 1 in the snapshot. So those four gaps may not all end on the same level. With no empty level passed over in each, and the same filled ones, the gaps would be 3.41, 4.63, 5.49 and 5.19 eV. Our DFT code is version 0.2.0, and VASP is version 6.6.1, in our patched build r10. PET-MAD gives forces in two ways, as the gradient of its energy and by a quicker direct prediction, which needn't agree with it. This cell was quenched with the gradient, and the glasses in the method's own check against measurements with the direct forces. The optical permittivity is from r²SCAN in VASP.", "check_against_measurements": {"summary": "This method failed its check, against 20 barriers for holes by photoemission on MoS₂ and WS₂ of one or more layers. A change of insulator was 1.31 eV off (root mean square), where 0.5 was allowed and predicting no change gives 1.28. The values were 1.0 eV off, and the worst, one each of TiO₂ and ZnO, 2.5 eV. Three changes of channel on silica were 0.95 eV off, against 0.57. Six conduction edges by internal photoemission were from 0.4 eV too low to 1.4 eV too high. These figures are from before hydrogen was tethered to the anions in the melt. The channel's gap, which the barrier for electrons subtracts, is unchecked, as are the density, the permittivity and the bonds.", "properties": {}}, "caveats": ["By our own rule, a cell is partly crystallised if its cations' strongest Bragg peak is over half a perfect crystal's. Glassy ones have 0.15 to 0.4 of it, and some lie between.", "The hybrid's gaps of these glasses can miss those of real films by about 2 eV either way. Silica's is 9.9 eV against a measured 8.9 (Afanas'ev and Stesmans, 2000)."], "quench_ps": 13.8, "partly_crystallised": false, "density_g_cm3": 2.978, "optical_permittivity_zz": 3.869, "gap_ev": {"r2scan": 3.533, "hse06": 4.634, "dielectric_dependent_pbe0": 5.486, "dielectric_dependent_pbe0_with_vibrations": 5.39}, "cations": {"Al": {"anions_around": 4.25, "median_bond_angstrom": 1.767}, "Ti": {"anions_around": 4.906, "median_bond_angstrom": 1.886}}, "largest_force_left_ev_angstrom": 0.03, "structure_from_learned_potential": {"lattice_angstrom": [[11.839, 0.0, 0.0], [0.0, 11.839, 0.0], [0.0, 0.0, 11.839]], "sites_fractional": [["O", 0.5901, 0.2487, 0.4997], ["O", 0.7796, 0.4928, 0.8318], ["O", 0.3203, 0.3696, 0.2464], ["O", 0.9487, 0.245, 0.3783], ["Ti", 0.3467, 0.8974, 0.666], ["O", 0.4519, 0.642, 0.5288], ["O", 0.4798, 0.8551, 0.6209], ["Ti", 0.629, 0.0369, 0.1847], ["Ti", 0.7692, 0.341, 0.8338], ["Ti", 0.9897, 0.893, 0.2604], ["O", 0.7389, 0.7049, 0.8801], ["Al", 0.4354, 0.2648, 0.9795], ["Ti", 0.8563, 0.1615, 0.2696], ["O", 0.6166, 0.9273, 0.8471], ["Ti", 0.7482, 0.8517, 0.8435], ["O", 0.7114, 0.1747, 0.174], ["Ti", 0.1036, 0.6282, 0.8883], ["Ti", 0.8105, 0.595, 0.9576], ["Ti", 0.0475, 0.2357, 0.7763], ["Ti", 0.1192, 0.4375, 0.5508], ["O", 0.1902, 0.895, 0.6063], ["O", 0.4326, 0.2365, 0.6716], ["O", 0.0243, 0.2789, 0.9155], ["O", 0.7516, 0.1102, 0.6224], ["Ti", 0.3438, 0.5858, 0.612], ["Ti", 0.8705, 0.0363, 0.6679], ["O", 0.0971, 0.7569, 0.9763], ["O", 0.4113, 0.3492, 0.8566], ["O", 0.8053, 0.3096, 0.9826], ["O", 0.8607, 0.8922, 0.934], ["O", 0.7053, 0.9096, 0.2273], ["Al", 0.9605, 0.8199, 0.012], ["O", 0.4746, 0.5905, 0.1868], ["O", 0.884, 0.7788, 0.2705], ["O", 0.0262, 0.9036, 0.1132], ["O", 0.459, 0.6172, 0.9352], ["Ti", 0.7249, 0.7986, 0.3307], ["Ti", 0.0769, 0.941, 0.5127], ["O", 0.3542, 0.9611, 0.8073], ["O", 0.4067, 0.4213, 0.0493], ["O", 0.1665, 0.3267, 0.4173], ["O", 0.5784, 0.8245, 0.4123], ["O", 0.2995, 0.6971, 0.0959], ["O", 0.8036, 0.8182, 0.4636], ["O", 0.0928, 0.317, 0.1332], ["Ti", 0.6325, 0.5896, 0.1726], ["O", 0.3152, 0.2187, 0.0541], ["O", 0.7527, 0.4172, 0.4131], ["O", 0.0084, 0.8027, 0.5585], ["O", 0.9645, 0.5556, 0.8921], ["O", 0.8996, 0.6879, 0.0622], ["O", 0.1098, 0.8942, 0.3661], ["Ti", 0.3307, 0.3541, 0.4101], ["Ti", 0.1841, 0.7861, 0.123], ["O", 0.5648, 0.4457, 0.5959], ["O", 0.5678, 0.0273, 0.0467], ["Ti", 0.3715, 0.4947, 0.9139], ["O", 0.0733, 0.4612, 0.7043], ["O", 0.6959, 0.6513, 0.2979], ["O", 0.1575, 0.0767, 0.458], ["O", 0.9649, 0.0432, 0.5498], ["Al", 0.6763, 0.1271, 0.4957], ["Ti", 0.4915, 0.9749, 0.9264], ["O", 0.4361, 0.8516, 0.9962], ["Al", 0.4513, 0.1521, 0.5459], ["O", 0.296, 0.7308, 0.6755], ["O", 0.9188, 0.5314, 0.2648], ["O", 0.8563, 0.3255, 0.205], ["O", 0.2462, 0.9061, 0.1954], ["O", 0.3714, 0.2179, 0.4416], ["O", 0.5145, 0.0319, 0.2771], ["O", 0.9523, 0.1138, 0.7709], ["O", 0.0867, 0.7108, 0.2136], ["O", 0.7356, 0.5175, 0.0623], ["Ti", 0.9272, 0.4991, 0.7368], ["Ti", 0.8231, 0.7516, 0.5974], ["Ti", 0.1385, 0.7342, 0.6249], ["Ti", 0.2402, 0.995, 0.3226], ["O", 0.4385, 0.1323, 0.8904], ["O", 0.7504, 0.1183, 0.3722], ["Al", 0.4987, 0.9521, 0.4003], ["Ti", 0.9581, 0.2765, 0.0686], ["O", 0.9312, 0.0221, 0.298], ["Al", 0.5513, 0.7513, 0.5438], ["O", 0.1971, 0.1765, 0.7828], ["Ti", 0.2317, 0.2592, 0.1685], ["O", 0.2227, 0.5392, 0.9075], ["O", 0.08, 0.701, 0.7593], ["O", 0.6105, 0.7136, 0.0887], ["Al", 0.4481, 0.4423, 0.1992], ["Ti", 0.3389, 0.1251, 0.7666], ["O", 0.1736, 0.6014, 0.5551], ["Ti", 0.4971, 0.3706, 0.7182], ["O", 0.934, 0.143, 0.1188], ["O", 0.8889, 0.3392, 0.7343], ["O", 0.6783, 0.7183, 0.613], ["O", 0.4041, 0.5134, 0.7379], ["O", 0.2231, 0.1337, 0.2548], ["O", 0.4755, 0.4252, 0.3716], ["O", 0.3545, 0.0553, 0.6215], ["Ti", 0.6033, 0.396, 0.4592], ["O", 0.3523, 0.9435, 0.4087], ["O", 0.9951, 0.4551, 0.4713], ["O", 0.2978, 0.44, 0.541], ["Ti", 0.4541, 0.7097, 0.0551], ["Ti", 0.8918, 0.4106, 0.3495], ["Al", 0.9475, 0.6593, 0.2056], ["O", 0.6018, 0.4168, 0.1946], ["O", 0.6282, 0.3209, 0.7817], ["O", 0.8836, 0.6091, 0.6434], ["Ti", 0.6916, 0.3182, 0.1064], ["O", 0.0756, 0.2716, 0.6043], ["O", 0.5782, 0.2746, 0.0239], ["O", 0.8253, 0.8807, 0.7031], ["O", 0.5509, 0.0455, 0.5046], ["Ti", 0.0778, 0.2091, 0.4645]]}, "structure_after_r2scan": {"lattice_angstrom": [[11.604, 0.043, -0.074], [0.043, 11.665, 0.343], [-0.074, 0.343, 12.22]], "sites_fractional": [["O", 0.5903, 0.2522, 0.513], ["O", 0.7783, 0.4911, 0.8439], ["O", 0.3299, 0.3679, 0.244], ["O", 0.9542, 0.2446, 0.3742], ["Ti", 0.3469, 0.8994, 0.6666], ["O", 0.4465, 0.6472, 0.5269], ["O", 0.4812, 0.8561, 0.6231], ["Ti", 0.6221, 0.0337, 0.1779], ["Ti", 0.7667, 0.337, 0.8471], ["Ti", 0.9882, 0.888, 0.263], ["O", 0.7434, 0.7065, 0.8807], ["Al", 0.4376, 0.2622, 0.9737], ["Ti", 0.8555, 0.1602, 0.2727], ["O", 0.6137, 0.9308, 0.8424], ["Ti", 0.7493, 0.856, 0.8374], ["O", 0.7126, 0.1667, 0.1748], ["Ti", 0.1019, 0.6417, 0.901], ["Ti", 0.8118, 0.5925, 0.9625], ["Ti", 0.0482, 0.2501, 0.7762], ["Ti", 0.1163, 0.4284, 0.5513], ["O", 0.1875, 0.897, 0.6053], ["O", 0.4335, 0.2389, 0.6699], ["O", 0.0239, 0.2713, 0.9157], ["O", 0.756, 0.1103, 0.6222], ["Ti", 0.3369, 0.5866, 0.6075], ["Ti", 0.8819, 0.0388, 0.6662], ["O", 0.0946, 0.775, 0.9777], ["O", 0.413, 0.3504, 0.8517], ["O", 0.8096, 0.3065, 0.9927], ["O", 0.8571, 0.9032, 0.9282], ["O", 0.702, 0.9078, 0.2307], ["Al", 0.9553, 0.831, 0.0144], ["O", 0.4674, 0.5878, 0.174], ["O", 0.882, 0.7708, 0.2703], ["O", 0.0172, 0.9068, 0.1182], ["O", 0.4573, 0.6246, 0.9236], ["Ti", 0.7219, 0.791, 0.3341], ["Ti", 0.0762, 0.9416, 0.5056], ["O", 0.355, 0.96, 0.8031], ["O", 0.399, 0.4212, 0.0324], ["O", 0.1659, 0.3312, 0.4169], ["O", 0.5804, 0.8272, 0.417], ["O", 0.2907, 0.6909, 0.0825], ["O", 0.8057, 0.8024, 0.4619], ["O", 0.1023, 0.3233, 0.1238], ["Ti", 0.6306, 0.5862, 0.1719], ["O", 0.3286, 0.2105, 0.0613], ["O", 0.7534, 0.4167, 0.4099], ["O", 0.0027, 0.8056, 0.5636], ["O", 0.9678, 0.5544, 0.9015], ["O", 0.8985, 0.6915, 0.0617], ["O", 0.1118, 0.885, 0.367], ["Ti", 0.3333, 0.3629, 0.4067], ["Ti", 0.1841, 0.7885, 0.1213], ["O", 0.5788, 0.4517, 0.6076], ["O", 0.5701, 0.024, 0.0405], ["Ti", 0.3714, 0.5008, 0.8958], ["O", 0.0705, 0.4332, 0.7134], ["O", 0.6835, 0.6476, 0.2967], ["O", 0.1611, 0.0722, 0.4468], ["O", 0.9722, 0.0518, 0.5463], ["Al", 0.6793, 0.1309, 0.4989], ["Ti", 0.4909, 0.9759, 0.9235], ["O", 0.4271, 0.8548, 0.9972], ["Al", 0.4545, 0.1575, 0.5478], ["O", 0.294, 0.7287, 0.6752], ["O", 0.9187, 0.5259, 0.2567], ["O", 0.8538, 0.3212, 0.2056], ["O", 0.2498, 0.9008, 0.1966], ["O", 0.3718, 0.2232, 0.4422], ["O", 0.5095, 0.0361, 0.2721], ["O", 0.9606, 0.1176, 0.7627], ["O", 0.0896, 0.7071, 0.2111], ["O", 0.7355, 0.5115, 0.0685], ["Ti", 0.9312, 0.4955, 0.7526], ["Ti", 0.8254, 0.7504, 0.6014], ["Ti", 0.1332, 0.7341, 0.6352], ["Ti", 0.2412, 0.9866, 0.3188], ["O", 0.4366, 0.1327, 0.8877], ["O", 0.7533, 0.1309, 0.3796], ["Al", 0.5011, 0.9588, 0.3987], ["Ti", 0.9648, 0.2736, 0.0682], ["O", 0.9262, 0.0131, 0.3079], ["Al", 0.5497, 0.7535, 0.5473], ["O", 0.2011, 0.1865, 0.7806], ["Ti", 0.2409, 0.2577, 0.1655], ["O", 0.2206, 0.5457, 0.8967], ["O", 0.0736, 0.7073, 0.7697], ["O", 0.6103, 0.7099, 0.0812], ["Al", 0.4407, 0.4397, 0.1695], ["Ti", 0.3398, 0.1269, 0.7619], ["O", 0.1603, 0.5996, 0.5726], ["Ti", 0.5012, 0.3697, 0.7187], ["O", 0.9455, 0.1412, 0.1294], ["O", 0.8803, 0.338, 0.7449], ["O", 0.6781, 0.7172, 0.6192], ["O", 0.4036, 0.5151, 0.7314], ["O", 0.2226, 0.1312, 0.2521], ["O", 0.4782, 0.4345, 0.3955], ["O", 0.354, 0.0595, 0.6202], ["Ti", 0.6079, 0.4041, 0.4737], ["O", 0.3536, 0.9378, 0.4091], ["O", 0.9922, 0.4547, 0.4682], ["O", 0.2912, 0.4437, 0.5365], ["Ti", 0.4493, 0.7057, 0.0446], ["Ti", 0.8934, 0.407, 0.3493], ["Al", 0.9474, 0.6584, 0.2016], ["O", 0.5918, 0.4103, 0.1923], ["O", 0.6283, 0.3088, 0.7897], ["O", 0.8897, 0.6057, 0.6545], ["Ti", 0.693, 0.3189, 0.1102], ["O", 0.075, 0.2675, 0.5976], ["O", 0.5815, 0.2776, 0.0223], ["O", 0.829, 0.8805, 0.7013], ["O", 0.5512, 0.049, 0.4995], ["Ti", 0.0811, 0.2061, 0.4636]]}, "run_times": ["r²SCAN and HSE06 on the channel in our DFT code, 2 runs (3 to 12 atoms): 10 to 58 s each on 16 vCPUs (AMD EPYC).", "melt and quench of the film with PET-MAD, 16 runs (128 atoms): 1,087 to 7,118 s each on 4 vCPUs (AMD EPYC, Intel Xeon).", "relaxation of the sheet on the film with PET-MAD and D3, 16 runs (164 atoms): 238 to 1,160 s each on 4 vCPUs (AMD EPYC, Intel Xeon).", "r²SCAN+rVV10 relaxation of the stack in our DFT code, 16 runs (164 atoms): 81 to 197 s each on 16 vCPUs (AMD EPYC, Intel Xeon).", "melt, quench and vibrations of the glass with PET-MAD, on its energy's gradient, 6 runs (116 atoms): 3,878 to 4,154 s each on 4 vCPUs (AMD EPYC).", "r²SCAN relaxation of the glass in our DFT code, 6 runs (116 atoms): 166 to 371 s each on 16 vCPUs (AMD EPYC).", "levels of the glass in our DFT code, once with HSE06 and twice with dielectric-dependent PBE0, 6 runs (116 atoms): 384 to 989 s each on 16 vCPUs (AMD EPYC, Intel Xeon)."]}